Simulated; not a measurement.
{"formula": "Cs2Al2O(PO4)2", "space_group": "P-1", "property": "effective masses", "method": {"name": "r²SCAN without spin–orbit coupling or phonons, as the bare bands' conductivity masses, averaged over each edge's carriers at 300 K", "program": "The DFT code and BoltzTraP2 26.3.1", "known_error": "We have no test on bands as narrow as its holes', whose masses depend strongly on the functional, and whose real carriers often hop as small polarons, while in our tests the electrons' masses of 12 semiconductors were 8% off HSE06's."}, "notes": ["A carrier's mass is the harmonic mean over directions.", "The distance to the next band is the least at one k-point, among the states within 0.1 eV of the edge.", "A density-of-states mass gives the effective density of states at 300 K, and can lie under the conductivity mass where a band isn't parabolic.", "Coordinates of k are in the reciprocal axes of the conventional cell.", "The remaining notes are on the crystal's structure and ground state.", "The gap in r²SCAN is typically 20 to 30% too narrow, by our tests."], "values": {"electron_mass_mₑ": 0.47, "electron_masses_by_direction_mₑ": {"at 10° from the normal to the ac plane": 0.43, "at 11° from [10−1]": 0.48, "at 33° from the normal to the bc plane": 0.49}, "electron_density_of_states_mass_mₑ": 0.46, "effective_density_of_conduction_states_at_300_K_per_cm3": 7.9e+18, "conduction_bottom_at": "Γ", "distance_to_the_next_conduction_band_eV": 1.88, "hole_mass_mₑ": 12, "hole_masses_by_direction_mₑ": {"at 5° from [1−10]": 6.7, "at 26° from the normal to the bc plane": 14, "at 7° from the normal to the ab plane": 48}, "hole_density_of_states_mass_mₑ": 11, "effective_density_of_valence_states_at_300_K_per_cm3": 8.6e+20, "valence_top_at": "zone-boundary point k = (0.5, −0.5, 0)", "distance_to_the_next_valence_band_eV": 0.0}, "structure": {"cell": {"a": 4.928, "b": 7.148, "c": 8.073, "alpha": 96.43, "beta": 106.9, "gamma": 108.73}, "sites": [["Cs", "2i", 0.2278, 0.7983, 0.6504], ["Al", "2i", 0.1525, 0.2362, 0.969], ["P", "2i", 0.384, 0.6488, 0.2256], ["O", "1a", 0, 0, 0], ["O", "2i", 0.0893, 0.696, 0.2002], ["O", "2i", 0.2804, 0.4143, 0.1724], ["O", "2i", 0.4001, 0.2643, 0.5876], ["O", "2i", 0.4805, 0.2605, 0.9125]], "relaxed_in": "r²SCAN", "starting_structure": "a calculated one from the Materials Project"}, "ground_state": {"method": "r²SCAN", "program": "dft", "energy_above_hull_meV_per_atom": 0, "magnetic_order": "none"}, "run_times": {"this_property": ["r²SCAN single point with band energies, 5 runs (15 atoms, 48 k-points): from 10 s (bands at 114 k-points) to 12 s (bands at 320 k-points) on 16 vCPUs (AMD EPYC), summing to 55 s.", "BoltzTraP2, band interpolation and Boltzmann transport (15 atoms, 6 bands, 610 irreducible k-points): 10 s on 4 vCPUs (AMD EPYC).", "Together these used 15 vCPU-minutes."]}}